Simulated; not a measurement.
{"material": "amorphous Hf₀.₆Nb₀.₄O₂.₂ on 4H-SiC", "family": "amorphous insulators on GaN and silicon carbide", "design": {"channel": "4H-SiC", "host": "Hf", "guest": "Nb", "share": 0.4, "nitrogen": 0}, "what": "one periodic stack of amorphous Hf₀.₆Nb₀.₄O₂.₂ and 4H-SiC(0001), with two interfaces", "formula": "Hf18Nb12C120H24O78Si120", "method": "Quenched from the melt with the learned potential PET-MAD, and partly relaxed in r²SCAN with the channel's inner planes held. The barriers use this stack's line-up, HSE06 edges for the channel, and dielectric-dependent PBE0 edges for the vibrating glass. The channel is two mirrored halves, whose backs are capped with hydrogen and face each other across a gap.", "check_against_measurements": {"summary": "Barriers for holes were compared with 18 photoemission values from three groups, mostly of simple oxides on GaN. A change of insulator within one group's values was 0.63 eV off, against 1.03 eV for predicting no change, but among the metal oxides alone it was hardly better than predicting no change. Barriers for electrons failed the same check (1.6 eV off, no better than no change), and oxynitrides, the interface's own dipole and the other properties are unchecked.", "properties": {"barrier for holes": {"bar": "missed, with an error in a change of 0.63 eV, where 0.5 was allowed and predicting no change gives 1.03", "least_change_taken_as_resolved": "0.65 eV"}}, "failed": {"barrier for electrons": "an error in a change of 1.63 eV, against a bar of 0.50 and 1.60 for predicting no change"}}, "known_limit": "Against 12 measured cases on GaN and SiC, ten of this method's conduction edges were within about 0.8 eV, as often high as low. MgO's was about 3 eV too low, and that of an oxide of Al and Ti 1.5 eV too high. So a change in the barrier for electrons between insulators was no better than predicting none.", "caveats": ["By our own rule, a cell is partly crystallised if its cations' strongest Bragg peak is over half a perfect crystal's. Glassy ones have 0.15 to 0.4 of it, and some lie between.", "The hybrid's gaps of these glasses can miss those of real films by about 2 eV either way. Silica's is 9.9 eV against a measured 8.9 (Afanas'ev and Stesmans, 2000), and MgO's barriers on GaN are 2.3 eV for holes and 0.1 for electrons, against a measured 1.2 and 2.8 (Supardan and colleagues, 2019)."], "against_photoemission": "This very pair wasn't compared. In the check's HfO₂ on 4H-SiC, the insulator's conduction edge over the channel's valence edge is 0.23 eV above one group's measured value, and the barrier for holes is 0.57 eV above one group's measured value. This design may miss by another amount.", "quench_ps": 13.8, "partly_crystallised": false, "strongest_bragg_peak_of_the_cations": 0.359, "barriers_ev": {"electrons": 0.407, "holes": 1.972}, "r2scan_gap_at_one_k_point_ev": 2.225, "largest_force_left_ev_angstrom": 0.097, "structure_from_learned_potential": {"lattice_angstrom": [[9.228, 5.328, 0.0], [-9.228, 5.328, 0.0], [0.0, 0.0, 47.807]], "sites_fractional": [["Si", 1.0, 0.4971, 0.5732], ["Si", 0.1665, 0.8329, 0.5725], ["Si", 0.9947, 0.9978, 0.5741], ["Si", 0.1697, 0.3318, 0.5726], ["Si", 0.3325, 0.6646, 0.5752], ["Si", 0.3303, 0.1603, 0.5729], ["Si", 0.502, 0.4994, 0.5739], ["Si", 0.6663, 0.8361, 0.5736], ["Si", 0.4977, 0.9976, 0.5739], ["Si", 0.6687, 0.3356, 0.575], ["Si", 0.8361, 0.6666, 0.5728], ["Si", 0.8334, 0.165, 0.5722], ["C", 0.1672, 0.6653, 0.5608], ["C", 0.3333, 0.9984, 0.5596], ["C", 0.1648, 0.1631, 0.5604], ["C", 0.3356, 0.5006, 0.5607], ["C", 0.4974, 0.8307, 0.5605], ["C", 0.4989, 0.3309, 0.561], ["C", 0.6667, 0.6672, 0.5609], ["C", 0.8317, 0.9983, 0.5593], ["C", 0.6655, 0.1669, 0.5612], ["C", 0.8343, 0.4984, 0.56], ["C", 0.0005, 0.8345, 0.5602], ["C", 0.0022, 0.3318, 0.5599], ["Si", 0.167, 0.6665, 0.5209], ["Si", 0.3335, 0.9999, 0.5204], ["Si", 0.166, 0.1658, 0.5207], ["Si", 0.3341, 0.5007, 0.5209], ["Si", 0.4992, 0.8326, 0.521], ["Si", 0.4999, 0.3329, 0.5211], ["Si", 0.6663, 0.6667, 0.521], ["Si", 0.833, 0.9994, 0.5203], ["Si", 0.6661, 0.1669, 0.5211], ["Si", 0.8333, 0.4994, 0.5207], ["Si", 1.0, 0.8338, 0.5207], ["Si", 0.0004, 0.333, 0.5205], ["C", 0.1667, 0.5, 0.5075], ["C", 0.3333, 0.8333, 0.5075], ["C", 0.1667, 1.0, 0.5075], ["C", 0.3333, 0.3333, 0.5075], ["C", 0.5, 0.6667, 0.5075], ["C", 0.5, 0.1667, 0.5075], ["C", 0.6667, 0.5, 0.5075], ["C", 0.8333, 0.8333, 0.5075], ["C", 0.6667, 1.0, 0.5075], ["C", 0.8333, 0.3333, 0.5075], ["C", 0.0, 0.6667, 0.5075], ["C", 0.0, 0.1667, 0.5075], ["Si", 0.1667, 0.5, 0.4679], ["Si", 0.3333, 0.8333, 0.4679], ["Si", 0.1667, 1.0, 0.4679], ["Si", 0.3333, 0.3333, 0.4679], ["Si", 0.5, 0.6667, 0.4679], ["Si", 0.5, 0.1667, 0.4679], ["Si", 0.6667, 0.5, 0.4679], ["Si", 0.8333, 0.8333, 0.4679], ["Si", 0.6667, 1.0, 0.4679], ["Si", 0.8333, 0.3333, 0.4679], ["Si", 0.0, 0.6667, 0.4679], ["Si", 0.0, 0.1667, 0.4679], ["C", 0.1667, 0.6667, 0.4547], ["C", 0.3333, 0.0, 0.4547], ["C", 0.1667, 0.1667, 0.4547], ["C", 0.3333, 0.5, 0.4547], ["C", 0.5, 0.8333, 0.4547], ["C", 0.5, 0.3333, 0.4547], ["C", 0.6667, 0.6667, 0.4547], ["C", 0.8333, 0.0, 0.4547], ["C", 0.6667, 0.1667, 0.4547], ["C", 0.8333, 0.5, 0.4547], ["C", 0.0, 0.8333, 0.4547], ["C", 0.0, 0.3333, 0.4547], ["Si", 0.1667, 0.6667, 0.4152], ["Si", 0.3333, 0.0, 0.4152], ["Si", 0.1667, 0.1667, 0.4152], ["Si", 0.3333, 0.5, 0.4152], ["Si", 0.5, 0.8333, 0.4152], ["Si", 0.5, 0.3333, 0.4152], ["Si", 0.6667, 0.6667, 0.4152], ["Si", 0.8333, 0.0, 0.4152], ["Si", 0.6667, 0.1667, 0.4152], ["Si", 0.8333, 0.5, 0.4152], ["Si", 0.0, 0.8333, 0.4152], ["Si", 0.0, 0.3333, 0.4152], ["C", 1.0, 0.5, 0.4022], ["C", 0.1667, 0.8333, 0.4022], ["C", 0.0, 0.0, 0.4022], ["C", 0.1667, 0.3333, 0.4022], ["C", 0.3333, 0.6667, 0.4022], ["C", 0.3333, 0.1667, 0.4022], ["C", 0.5, 0.5, 0.4022], ["C", 0.6667, 0.8333, 0.4022], ["C", 0.5, 1.0, 0.4022], ["C", 0.6667, 0.3333, 0.4022], ["C", 0.8333, 0.6667, 0.4022], ["C", 0.8333, 0.1667, 0.4022], ["Si", 1.0, 0.5, 0.3626], ["Si", 0.1667, 0.8333, 0.3626], ["Si", 0.0, 0.0, 0.3626], ["Si", 0.1667, 0.3333, 0.3626], ["Si", 0.3333, 0.6667, 0.3626], ["Si", 0.3333, 0.1667, 0.3626], ["Si", 0.5, 0.5, 0.3626], ["Si", 0.6667, 0.8333, 0.3626], ["Si", 0.5, 1.0, 0.3626], ["Si", 0.6667, 0.3333, 0.3626], ["Si", 0.8333, 0.6667, 0.3626], ["Si", 0.8333, 0.1667, 0.3626], ["C", 0.1667, 0.6667, 0.3494], ["C", 0.3333, 0.0, 0.3494], ["C", 0.1667, 0.1667, 0.3494], ["C", 0.3333, 0.5, 0.3494], ["C", 0.5, 0.8333, 0.3494], ["C", 0.5, 0.3333, 0.3494], ["C", 0.6667, 0.6667, 0.3494], ["C", 0.8333, 0.0, 0.3494], ["C", 0.6667, 0.1667, 0.3494], ["C", 0.8333, 0.5, 0.3494], ["C", 0.0, 0.8333, 0.3494], ["C", 0.0, 0.3333, 0.3494], ["H", 0.1667, 0.6667, 0.327], ["H", 0.3333, 0.0, 0.327], ["H", 0.1667, 0.1667, 0.327], ["H", 0.3333, 0.5, 0.327], ["H", 0.5, 0.8333, 0.327], ["H", 0.5, 0.3333, 0.327], ["H", 0.6667, 0.6667, 0.327], ["H", 0.8333, 0.0, 0.327], ["H", 0.6667, 0.1667, 0.327], ["H", 0.8333, 0.5, 0.327], ["H", 0.0, 0.8333, 0.327], ["H", 0.0, 0.3333, 0.327], ["Si", 0.0027, 0.5044, 0.0001], ["Si", 0.1682, 0.8373, 0.0026], ["Si", 0.9987, 0.001, 0.9998], ["Si", 0.1722, 0.3386, 0.9975], ["Si", 0.3363, 0.674, 0.9993], ["Si", 0.3324, 0.1685, 0.0004], ["Si", 0.501, 0.5041, 0.9993], ["Si", 0.6634, 0.8362, 0.9995], ["Si", 0.5022, 0.0083, 0.0003], ["Si", 0.6659, 0.3373, 0.0008], ["Si", 0.8321, 0.6683, 0.001], ["Si", 0.8372, 0.1796, 0.9982], ["C", 0.1685, 0.6694, 0.0135], ["C", 0.3351, 0.0046, 0.0141], ["C", 0.1662, 0.1699, 0.0125], ["C", 0.3354, 0.5056, 0.012], ["C", 0.5, 0.8394, 0.013], ["C", 0.4987, 0.3363, 0.0131], ["C", 0.6662, 0.6705, 0.0132], ["C", 0.8324, 0.0059, 0.0111], ["C", 0.6694, 0.1724, 0.0132], ["C", 0.8345, 0.5019, 0.0133], ["C", 0.9988, 0.8349, 0.0138], ["C", 0.0057, 0.3388, 0.0123], ["Si", 0.1671, 0.6665, 0.0529], ["Si", 0.334, 0.0011, 0.0532], ["Si", 0.1666, 0.1676, 0.0522], ["Si", 0.3335, 0.5008, 0.052], ["Si", 0.4999, 0.8342, 0.0525], ["Si", 0.4995, 0.3338, 0.0527], ["Si", 0.6662, 0.6673, 0.0526], ["Si", 0.833, 0.0014, 0.0518], ["Si", 0.6675, 0.1676, 0.0526], ["Si", 0.8336, 0.5001, 0.0528], ["Si", 0.9995, 0.8335, 0.053], ["Si", 0.0013, 0.334, 0.0521], ["C", 0.1667, 0.5, 0.0657], ["C", 0.3333, 0.8333, 0.0657], ["C", 0.1667, 1.0, 0.0657], ["C", 0.3333, 0.3333, 0.0657], ["C", 0.5, 0.6667, 0.0657], ["C", 0.5, 0.1667, 0.0657], ["C", 0.6667, 0.5, 0.0657], ["C", 0.8333, 0.8333, 0.0657], ["C", 0.6667, 1.0, 0.0657], ["C", 0.8333, 0.3333, 0.0657], ["C", 0.0, 0.6667, 0.0657], ["C", 0.0, 0.1667, 0.0657], ["Si", 0.1667, 0.5, 0.1053], ["Si", 0.3333, 0.8333, 0.1053], ["Si", 0.1667, 1.0, 0.1053], ["Si", 0.3333, 0.3333, 0.1053], ["Si", 0.5, 0.6667, 0.1053], ["Si", 0.5, 0.1667, 0.1053], ["Si", 0.6667, 0.5, 0.1053], ["Si", 0.8333, 0.8333, 0.1053], ["Si", 0.6667, 1.0, 0.1053], ["Si", 0.8333, 0.3333, 0.1053], ["Si", 0.0, 0.6667, 0.1053], ["Si", 0.0, 0.1667, 0.1053], ["C", 0.1667, 0.6667, 0.1185], ["C", 0.3333, 0.0, 0.1185], ["C", 0.1667, 0.1667, 0.1185], ["C", 0.3333, 0.5, 0.1185], ["C", 0.5, 0.8333, 0.1185], ["C", 0.5, 0.3333, 0.1185], ["C", 0.6667, 0.6667, 0.1185], ["C", 0.8333, 0.0, 0.1185], ["C", 0.6667, 0.1667, 0.1185], ["C", 0.8333, 0.5, 0.1185], ["C", 0.0, 0.8333, 0.1185], ["C", 0.0, 0.3333, 0.1185], ["Si", 0.1667, 0.6667, 0.158], ["Si", 0.3333, 0.0, 0.158], ["Si", 0.1667, 0.1667, 0.158], ["Si", 0.3333, 0.5, 0.158], ["Si", 0.5, 0.8333, 0.158], ["Si", 0.5, 0.3333, 0.158], ["Si", 0.6667, 0.6667, 0.158], ["Si", 0.8333, 0.0, 0.158], ["Si", 0.6667, 0.1667, 0.158], ["Si", 0.8333, 0.5, 0.158], ["Si", 0.0, 0.8333, 0.158], ["Si", 0.0, 0.3333, 0.158], ["C", 1.0, 0.5, 0.1711], ["C", 0.1667, 0.8333, 0.1711], ["C", 0.0, 0.0, 0.1711], ["C", 0.1667, 0.3333, 0.1711], ["C", 0.3333, 0.6667, 0.1711], ["C", 0.3333, 0.1667, 0.1711], ["C", 0.5, 0.5, 0.1711], ["C", 0.6667, 0.8333, 0.1711], ["C", 0.5, 1.0, 0.1711], ["C", 0.6667, 0.3333, 0.1711], ["C", 0.8333, 0.6667, 0.1711], ["C", 0.8333, 0.1667, 0.1711], ["Si", 1.0, 0.5, 0.2107], ["Si", 0.1667, 0.8333, 0.2107], ["Si", 0.0, 0.0, 0.2107], ["Si", 0.1667, 0.3333, 0.2107], ["Si", 0.3333, 0.6667, 0.2107], ["Si", 0.3333, 0.1667, 0.2107], ["Si", 0.5, 0.5, 0.2107], ["Si", 0.6667, 0.8333, 0.2107], ["Si", 0.5, 1.0, 0.2107], ["Si", 0.6667, 0.3333, 0.2107], ["Si", 0.8333, 0.6667, 0.2107], ["Si", 0.8333, 0.1667, 0.2107], ["C", 0.1667, 0.6667, 0.2239], ["C", 0.3333, 0.0, 0.2239], ["C", 0.1667, 0.1667, 0.2239], ["C", 0.3333, 0.5, 0.2239], ["C", 0.5, 0.8333, 0.2239], ["C", 0.5, 0.3333, 0.2239], ["C", 0.6667, 0.6667, 0.2239], ["C", 0.8333, 0.0, 0.2239], ["C", 0.6667, 0.1667, 0.2239], ["C", 0.8333, 0.5, 0.2239], ["C", 0.0, 0.8333, 0.2239], ["C", 0.0, 0.3333, 0.2239], ["H", 0.1667, 0.6667, 0.2462], ["H", 0.3333, 0.0, 0.2462], ["H", 0.1667, 0.1667, 0.2462], ["H", 0.3333, 0.5, 0.2462], ["H", 0.5, 0.8333, 0.2462], ["H", 0.5, 0.3333, 0.2462], ["H", 0.6667, 0.6667, 0.2462], ["H", 0.8333, 0.0, 0.2462], ["H", 0.6667, 0.1667, 0.2462], ["H", 0.8333, 0.5, 0.2462], ["H", 0.0, 0.8333, 0.2462], ["H", 0.0, 0.3333, 0.2462], ["O", 0.8387, 0.6059, 0.7645], ["O", 0.4648, 0.9882, 0.8662], ["Nb", 0.8525, 0.0398, 0.6345], ["O", 0.4147, 0.6923, 0.8533], ["Nb", 0.8846, 0.7752, 0.6732], ["O", 0.3877, 0.5675, 0.9159], ["O", 0.6572, 0.34, 0.9663], ["O", 0.9605, 0.0086, 0.6673], ["O", 0.294, 0.0724, 0.7877], ["O", 0.9266, 0.2448, 0.9096], ["O", 0.0813, 0.5128, 0.9154], ["Nb", 0.235, 0.1175, 0.7551], ["O", 0.1822, 0.7174, 0.8679], ["O", 0.9074, 0.1616, 0.7094], ["Nb", 0.9738, 0.3156, 0.8312], ["O", 0.522, 0.3948, 0.6592], ["O", 0.836, 0.6617, 0.6063], ["O", 0.0831, 0.8545, 0.6595], ["O", 0.5057, 0.4897, 0.6091], ["Hf", 0.8037, 0.3946, 0.7696], ["O", 0.0038, 0.9878, 0.9661], ["O", 0.8382, 0.5829, 0.6673], ["Hf", 0.3363, 0.4299, 0.7313], ["O", 0.2659, 0.3011, 0.7649], ["O", 0.3651, 0.9044, 0.6563], ["O", 0.3176, 0.1468, 0.6079], ["Hf", 0.4955, 0.839, 0.6344], ["O", 0.9336, 0.3756, 0.7954], ["O", 0.0852, 0.5426, 0.6672], ["Hf", 0.2491, 0.5784, 0.8814], ["O", 0.4028, 0.1259, 0.7388], ["Hf", 0.261, 0.9052, 0.8835], ["Nb", 0.5225, 0.1735, 0.9383], ["Hf", 0.0735, 0.2064, 0.6866], ["O", 0.6891, 0.1766, 0.7562], ["O", 0.2271, 0.3635, 0.8877], ["Hf", 0.3475, 0.3187, 0.6335], ["O", 0.196, 0.0277, 0.8656], ["Nb", 0.6815, 0.5335, 0.9385], ["O", 0.2291, 0.2022, 0.7128], ["Nb", 0.5236, 0.754, 0.9321], ["O", 0.8047, 0.7775, 0.7109], ["Nb", 0.2503, 0.9607, 0.6389], ["O", 0.173, 0.15, 0.9169], ["O", 0.2599, 0.7251, 0.7164], ["Hf", 0.1115, 0.4411, 0.6359], ["O", 0.617, 0.3074, 0.7909], ["O", 0.6743, 0.3569, 0.609], ["O", 0.8827, 0.4053, 0.7288], ["O", 0.0091, 0.4869, 0.6071], ["Hf", 0.3079, 0.3593, 0.9287], ["Hf", 0.7325, 0.1718, 0.7158], ["O", 0.2384, 0.3699, 0.6605], ["O", 0.5007, 0.3462, 0.9243], ["Hf", 0.1719, 0.6912, 0.9393], ["O", 0.1903, 0.3391, 0.6072], ["O", 0.619, 0.2272, 0.6919], ["O", 0.1736, 0.8409, 0.9685], ["O", 0.5088, 0.0331, 0.9661], ["O", 0.6384, 0.826, 0.9656], ["O", 0.8365, 0.1576, 0.6061], ["Hf", 0.7012, 0.5216, 0.6339], ["O", 0.0115, 0.5156, 0.9655], ["O", 0.3592, 0.0451, 0.9192], ["O", 0.1071, 0.8178, 0.9174], ["O", 0.4869, 0.9523, 0.8035], ["O", 0.8111, 0.4834, 0.9219], ["Hf", 0.4994, 0.109, 0.7786], ["O", 0.3347, 0.6606, 0.6103], ["O", 0.1901, 0.3446, 0.9633], ["O", 0.4527, 0.7166, 0.6708], ["O", 0.0158, 0.7129, 0.715], ["Hf", 0.7653, 0.0797, 0.8853], ["O", 0.5019, 0.4193, 0.7173], ["O", 0.6773, 0.1977, 0.9171], ["O", 0.3286, 0.1568, 0.9657], ["Hf", 0.4526, 0.2529, 0.6937], ["O", 0.665, 0.8571, 0.6078], ["Hf", 0.154, 0.9929, 0.9414], ["O", 0.4815, 0.984, 0.6078], ["O", 0.9768, 0.9995, 0.6083], ["O", 0.1632, 0.4216, 0.7127], ["O", 0.8157, 0.653, 0.967], ["O", 0.3392, 0.6904, 0.9647], ["Nb", 0.9159, 0.7579, 0.739], ["O", 0.9131, 0.0265, 0.8838], ["O", 0.6899, 0.9548, 0.8482], ["O", 0.5791, 0.9585, 0.7164], ["Nb", 0.446, 0.7703, 0.7073], ["O", 0.7405, 0.7409, 0.6498], ["O", 0.1138, 0.4709, 0.8485], ["Nb", 0.892, 0.3558, 0.9329], ["O", 0.9679, 0.2409, 0.6514], ["O", 0.6587, 0.6743, 0.9215], ["Hf", 0.0694, 0.5464, 0.7069], ["O", 0.0525, 0.1959, 0.8347], ["O", 0.3011, 0.1412, 0.6605], ["Hf", 0.1134, 0.1514, 0.8733], ["O", 0.8466, 0.2207, 0.9648], ["O", 0.1733, 0.844, 0.6066], ["O", 0.4587, 0.646, 0.7331], ["O", 0.6839, 0.9843, 0.654], ["O", 0.0418, 0.9468, 0.753], ["O", 0.3424, 0.769, 0.9133], ["Nb", 0.5018, 0.883, 0.8402], ["O", 0.6251, 0.9104, 0.9102], ["O", 0.5047, 0.5036, 0.9649], ["O", 0.8192, 0.2406, 0.8553]]}, "structure_after_r2scan": {"lattice_angstrom": [[9.228, 5.328, 0.0], [-9.228, 5.328, 0.0], [0.0, 0.0, 47.807]], "sites_fractional": [["Si", 0.9998, 0.4964, 0.5735], ["Si", 0.1657, 0.831, 0.572], ["Si", 0.9945, 0.9954, 0.5742], ["Si", 0.1677, 0.3315, 0.5717], ["Si", 0.3345, 0.6652, 0.5736], ["Si", 0.329, 0.159, 0.5728], ["Si", 0.4982, 0.4963, 0.5734], ["Si", 0.6656, 0.8342, 0.573], ["Si", 0.4979, 0.9966, 0.5738], ["Si", 0.6677, 0.3336, 0.5744], ["Si", 0.8338, 0.664, 0.5724], ["Si", 0.8366, 0.1654, 0.5742], ["C", 0.1666, 0.6643, 0.5606], ["C", 0.333, 0.9974, 0.5596], ["C", 0.1637, 0.162, 0.5604], ["C", 0.3341, 0.4987, 0.5601], ["C", 0.4993, 0.8319, 0.5598], ["C", 0.4979, 0.3292, 0.5608], ["C", 0.6648, 0.665, 0.5608], ["C", 0.8322, 0.9983, 0.56], ["C", 0.6675, 0.1657, 0.562], ["C", 0.8337, 0.4974, 0.5599], ["C", 0.9992, 0.8323, 0.5602], ["C", 0.0008, 0.3311, 0.5597], ["Si", 0.1666, 0.6661, 0.5208], ["Si", 0.3336, 0.9997, 0.5204], ["Si", 0.1656, 0.1653, 0.5207], ["Si", 0.3338, 0.5002, 0.5205], ["Si", 0.4999, 0.8332, 0.5206], ["Si", 0.4996, 0.3325, 0.5209], ["Si", 0.6658, 0.6663, 0.5209], ["Si", 0.8331, 0.9999, 0.5207], ["Si", 0.667, 0.1666, 0.5214], ["Si", 0.8334, 0.4992, 0.5207], ["Si", 0.9997, 0.8334, 0.5206], ["Si", 0.9998, 0.3327, 0.5205], ["C", 0.1667, 0.5, 0.5075], ["C", 0.3333, 0.8333, 0.5075], ["C", 0.1667, 1.0, 0.5075], ["C", 0.3333, 0.3333, 0.5075], ["C", 0.5, 0.6667, 0.5075], ["C", 0.5, 0.1667, 0.5075], ["C", 0.6667, 0.5, 0.5075], ["C", 0.8333, 0.8333, 0.5075], ["C", 0.6667, 1.0, 0.5075], ["C", 0.8333, 0.3333, 0.5075], ["C", 0.0, 0.6667, 0.5075], ["C", 0.0, 0.1667, 0.5075], ["Si", 0.1667, 0.5, 0.4679], ["Si", 0.3333, 0.8333, 0.4679], ["Si", 0.1667, 1.0, 0.4679], ["Si", 0.3333, 0.3333, 0.4679], ["Si", 0.5, 0.6667, 0.4679], ["Si", 0.5, 0.1667, 0.4679], ["Si", 0.6667, 0.5, 0.4679], ["Si", 0.8333, 0.8333, 0.4679], ["Si", 0.6667, 1.0, 0.4679], ["Si", 0.8333, 0.3333, 0.4679], ["Si", 0.0, 0.6667, 0.4679], ["Si", 0.0, 0.1667, 0.4679], ["C", 0.1667, 0.6667, 0.4547], ["C", 0.3333, 0.0, 0.4547], ["C", 0.1667, 0.1667, 0.4547], ["C", 0.3333, 0.5, 0.4547], ["C", 0.5, 0.8333, 0.4547], ["C", 0.5, 0.3333, 0.4547], ["C", 0.6667, 0.6667, 0.4547], ["C", 0.8333, 0.0, 0.4547], ["C", 0.6667, 0.1667, 0.4547], ["C", 0.8333, 0.5, 0.4547], ["C", 0.0, 0.8333, 0.4547], ["C", 0.0, 0.3333, 0.4547], ["Si", 0.1667, 0.6667, 0.4152], ["Si", 0.3333, 0.0, 0.4152], ["Si", 0.1667, 0.1667, 0.4152], ["Si", 0.3333, 0.5, 0.4152], ["Si", 0.5, 0.8333, 0.4152], ["Si", 0.5, 0.3333, 0.4152], ["Si", 0.6667, 0.6667, 0.4152], ["Si", 0.8333, 0.0, 0.4152], ["Si", 0.6667, 0.1667, 0.4152], ["Si", 0.8333, 0.5, 0.4152], ["Si", 0.0, 0.8333, 0.4152], ["Si", 0.0, 0.3333, 0.4152], ["C", 1.0, 0.5, 0.4022], ["C", 0.1667, 0.8333, 0.4022], ["C", 0.0, 0.0, 0.4022], ["C", 0.1667, 0.3333, 0.4022], ["C", 0.3333, 0.6667, 0.4022], ["C", 0.3333, 0.1667, 0.4022], ["C", 0.5, 0.5, 0.4022], ["C", 0.6667, 0.8333, 0.4022], ["C", 0.5, 1.0, 0.4022], ["C", 0.6667, 0.3333, 0.4022], ["C", 0.8333, 0.6667, 0.4022], ["C", 0.8333, 0.1667, 0.4022], ["Si", 1.0, 0.5, 0.3626], ["Si", 0.1667, 0.8333, 0.3626], ["Si", 0.0, 0.0, 0.3626], ["Si", 0.1667, 0.3333, 0.3626], ["Si", 0.3333, 0.6667, 0.3626], ["Si", 0.3333, 0.1667, 0.3626], ["Si", 0.5, 0.5, 0.3626], ["Si", 0.6667, 0.8333, 0.3626], ["Si", 0.5, 1.0, 0.3626], ["Si", 0.6667, 0.3333, 0.3626], ["Si", 0.8333, 0.6667, 0.3626], ["Si", 0.8333, 0.1667, 0.3626], ["C", 0.1667, 0.6667, 0.3494], ["C", 0.3333, 0.0, 0.3494], ["C", 0.1667, 0.1667, 0.3494], ["C", 0.3333, 0.5, 0.3494], ["C", 0.5, 0.8333, 0.3494], ["C", 0.5, 0.3333, 0.3494], ["C", 0.6667, 0.6667, 0.3494], ["C", 0.8333, 0.0, 0.3494], ["C", 0.6667, 0.1667, 0.3494], ["C", 0.8333, 0.5, 0.3494], ["C", 0.0, 0.8333, 0.3494], ["C", 0.0, 0.3333, 0.3494], ["H", 0.1667, 0.6667, 0.327], ["H", 0.3333, 0.0, 0.327], ["H", 0.1667, 0.1667, 0.327], ["H", 0.3333, 0.5, 0.327], ["H", 0.5, 0.8333, 0.327], ["H", 0.5, 0.3333, 0.327], ["H", 0.6667, 0.6667, 0.327], ["H", 0.8333, 0.0, 0.327], ["H", 0.6667, 0.1667, 0.327], ["H", 0.8333, 0.5, 0.327], ["H", 0.0, 0.8333, 0.327], ["H", 0.0, 0.3333, 0.327], ["Si", 0.0018, 0.502, 1.0], ["Si", 0.1673, 0.8344, 0.0023], ["Si", 0.9989, 0.9987, 0.9996], ["Si", 0.1704, 0.3359, 0.998], ["Si", 0.3361, 0.672, 0.9995], ["Si", 0.3308, 0.1662, 0.0002], ["Si", 0.5001, 0.5015, 0.9996], ["Si", 0.6637, 0.8335, 0.0], ["Si", 0.5019, 0.0059, 0.0007], ["Si", 0.6652, 0.3352, 0.0012], ["Si", 0.8315, 0.6661, 0.001], ["Si", 0.8366, 0.1769, 0.9981], ["C", 0.1679, 0.6675, 0.0133], ["C", 0.3339, 0.0023, 0.0138], ["C", 0.1654, 0.1677, 0.0126], ["C", 0.3347, 0.5036, 0.0121], ["C", 0.5001, 0.8375, 0.0131], ["C", 0.4977, 0.3339, 0.0131], ["C", 0.6659, 0.6681, 0.0133], ["C", 0.8327, 0.004, 0.0109], ["C", 0.6691, 0.1705, 0.0132], ["C", 0.8341, 0.5003, 0.0132], ["C", 0.9986, 0.8328, 0.0136], ["C", 0.0043, 0.3366, 0.0123], ["Si", 0.1669, 0.6662, 0.0528], ["Si", 0.3336, 0.0007, 0.053], ["Si", 0.1664, 0.167, 0.0522], ["Si", 0.3334, 0.5005, 0.0521], ["Si", 0.4998, 0.8339, 0.0526], ["Si", 0.4991, 0.3332, 0.0527], ["Si", 0.6662, 0.6667, 0.0527], ["Si", 0.8332, 0.0012, 0.0518], ["Si", 0.6675, 0.1673, 0.0527], ["Si", 0.8336, 0.4997, 0.0528], ["Si", 0.9994, 0.833, 0.0529], ["Si", 0.001, 0.3336, 0.0521], ["C", 0.1667, 0.5, 0.0657], ["C", 0.3333, 0.8333, 0.0657], ["C", 0.1667, 1.0, 0.0657], ["C", 0.3333, 0.3333, 0.0657], ["C", 0.5, 0.6667, 0.0657], ["C", 0.5, 0.1667, 0.0657], ["C", 0.6667, 0.5, 0.0657], ["C", 0.8333, 0.8333, 0.0657], ["C", 0.6667, 1.0, 0.0657], ["C", 0.8333, 0.3333, 0.0657], ["C", 0.0, 0.6667, 0.0657], ["C", 0.0, 0.1667, 0.0657], ["Si", 0.1667, 0.5, 0.1053], ["Si", 0.3333, 0.8333, 0.1053], ["Si", 0.1667, 1.0, 0.1053], ["Si", 0.3333, 0.3333, 0.1053], ["Si", 0.5, 0.6667, 0.1053], ["Si", 0.5, 0.1667, 0.1053], ["Si", 0.6667, 0.5, 0.1053], ["Si", 0.8333, 0.8333, 0.1053], ["Si", 0.6667, 1.0, 0.1053], ["Si", 0.8333, 0.3333, 0.1053], ["Si", 0.0, 0.6667, 0.1053], ["Si", 0.0, 0.1667, 0.1053], ["C", 0.1667, 0.6667, 0.1185], ["C", 0.3333, 0.0, 0.1185], ["C", 0.1667, 0.1667, 0.1185], ["C", 0.3333, 0.5, 0.1185], ["C", 0.5, 0.8333, 0.1185], ["C", 0.5, 0.3333, 0.1185], ["C", 0.6667, 0.6667, 0.1185], ["C", 0.8333, 0.0, 0.1185], ["C", 0.6667, 0.1667, 0.1185], ["C", 0.8333, 0.5, 0.1185], ["C", 0.0, 0.8333, 0.1185], ["C", 0.0, 0.3333, 0.1185], ["Si", 0.1667, 0.6667, 0.158], ["Si", 0.3333, 0.0, 0.158], ["Si", 0.1667, 0.1667, 0.158], ["Si", 0.3333, 0.5, 0.158], ["Si", 0.5, 0.8333, 0.158], ["Si", 0.5, 0.3333, 0.158], ["Si", 0.6667, 0.6667, 0.158], ["Si", 0.8333, 0.0, 0.158], ["Si", 0.6667, 0.1667, 0.158], ["Si", 0.8333, 0.5, 0.158], ["Si", 0.0, 0.8333, 0.158], ["Si", 0.0, 0.3333, 0.158], ["C", 1.0, 0.5, 0.1711], ["C", 0.1667, 0.8333, 0.1711], ["C", 0.0, 0.0, 0.1711], ["C", 0.1667, 0.3333, 0.1711], ["C", 0.3333, 0.6667, 0.1711], ["C", 0.3333, 0.1667, 0.1711], ["C", 0.5, 0.5, 0.1711], ["C", 0.6667, 0.8333, 0.1711], ["C", 0.5, 1.0, 0.1711], ["C", 0.6667, 0.3333, 0.1711], ["C", 0.8333, 0.6667, 0.1711], ["C", 0.8333, 0.1667, 0.1711], ["Si", 1.0, 0.5, 0.2107], ["Si", 0.1667, 0.8333, 0.2107], ["Si", 0.0, 0.0, 0.2107], ["Si", 0.1667, 0.3333, 0.2107], ["Si", 0.3333, 0.6667, 0.2107], ["Si", 0.3333, 0.1667, 0.2107], ["Si", 0.5, 0.5, 0.2107], ["Si", 0.6667, 0.8333, 0.2107], ["Si", 0.5, 1.0, 0.2107], ["Si", 0.6667, 0.3333, 0.2107], ["Si", 0.8333, 0.6667, 0.2107], ["Si", 0.8333, 0.1667, 0.2107], ["C", 0.1667, 0.6667, 0.2239], ["C", 0.3333, 0.0, 0.2239], ["C", 0.1667, 0.1667, 0.2239], ["C", 0.3333, 0.5, 0.2239], ["C", 0.5, 0.8333, 0.2239], ["C", 0.5, 0.3333, 0.2239], ["C", 0.6667, 0.6667, 0.2239], ["C", 0.8333, 0.0, 0.2239], ["C", 0.6667, 0.1667, 0.2239], ["C", 0.8333, 0.5, 0.2239], ["C", 0.0, 0.8333, 0.2239], ["C", 0.0, 0.3333, 0.2239], ["H", 0.1667, 0.6667, 0.2462], ["H", 0.3333, 0.0, 0.2462], ["H", 0.1667, 0.1667, 0.2462], ["H", 0.3333, 0.5, 0.2462], ["H", 0.5, 0.8333, 0.2462], ["H", 0.5, 0.3333, 0.2462], ["H", 0.6667, 0.6667, 0.2462], ["H", 0.8333, 0.0, 0.2462], ["H", 0.6667, 0.1667, 0.2462], ["H", 0.8333, 0.5, 0.2462], ["H", 0.0, 0.8333, 0.2462], ["H", 0.0, 0.3333, 0.2462], ["O", 0.8221, 0.5625, 0.7651], ["O", 0.4914, 0.9918, 0.8708], ["Nb", 0.8328, 0.9762, 0.638], ["O", 0.4219, 0.6508, 0.8557], ["Nb", 0.8821, 0.7491, 0.676], ["O", 0.3825, 0.5538, 0.9183], ["O", 0.655, 0.3364, 0.9665], ["O", 0.9551, 0.9669, 0.6714], ["O", 0.2862, 0.045, 0.7921], ["O", 0.9181, 0.2358, 0.9077], ["O", 0.079, 0.5055, 0.9151], ["Nb", 0.2295, 0.0803, 0.7585], ["O", 0.2558, 0.7538, 0.8589], ["O", 0.8876, 0.1214, 0.7118], ["Nb", 0.9739, 0.3134, 0.8332], ["O", 0.5046, 0.3789, 0.6585], ["O", 0.8267, 0.656, 0.6061], ["O", 0.075, 0.8188, 0.6609], ["O", 0.494, 0.4816, 0.6088], ["Hf", 0.7901, 0.3553, 0.771], ["O", 0.0057, 0.9836, 0.9659], ["O", 0.8093, 0.5565, 0.6664], ["Hf", 0.3233, 0.3905, 0.7323], ["O", 0.2597, 0.2668, 0.7663], ["O", 0.3584, 0.8958, 0.6562], ["O", 0.3125, 0.1444, 0.6077], ["Hf", 0.4827, 0.8285, 0.6333], ["O", 0.9361, 0.3615, 0.7962], ["O", 0.0136, 0.4484, 0.6677], ["Hf", 0.2555, 0.5625, 0.8824], ["O", 0.3911, 0.0813, 0.7434], ["Hf", 0.2798, 0.9106, 0.8836], ["Nb", 0.5232, 0.17, 0.9392], ["Hf", 0.0583, 0.1726, 0.6892], ["O", 0.6714, 0.136, 0.758], ["O", 0.2282, 0.3554, 0.8884], ["Hf", 0.3275, 0.307, 0.6332], ["O", 0.2022, 0.025, 0.8669], ["Nb", 0.6818, 0.5264, 0.9389], ["O", 0.228, 0.1736, 0.7132], ["Nb", 0.5232, 0.7419, 0.9336], ["O", 0.7952, 0.7482, 0.7132], ["Nb", 0.2362, 0.9438, 0.6397], ["O", 0.1672, 0.1419, 0.9175], ["O", 0.2341, 0.6817, 0.7116], ["Hf", 0.0283, 0.3489, 0.6331], ["O", 0.6106, 0.27, 0.7942], ["O", 0.6697, 0.3521, 0.6086], ["O", 0.8638, 0.363, 0.7301], ["O", 0.0024, 0.4809, 0.6072], ["Hf", 0.3077, 0.3478, 0.9308], ["Hf", 0.7113, 0.1309, 0.7171], ["O", 0.1953, 0.3284, 0.6592], ["O", 0.5009, 0.3405, 0.9244], ["Hf", 0.1706, 0.6826, 0.9392], ["O", 0.179, 0.334, 0.6065], ["O", 0.6017, 0.1949, 0.6932], ["O", 0.1722, 0.835, 0.9679], ["O", 0.5085, 0.0292, 0.9665], ["O", 0.6394, 0.8183, 0.9662], ["O", 0.8602, 0.1688, 0.6084], ["Hf", 0.6848, 0.5123, 0.6318], ["O", 0.0112, 0.5114, 0.9653], ["O", 0.359, 0.0405, 0.9199], ["O", 0.1135, 0.8105, 0.9156], ["O", 0.4686, 0.9118, 0.8073], ["O", 0.8094, 0.4761, 0.9218], ["Hf", 0.4885, 0.0722, 0.7826], ["O", 0.348, 0.6687, 0.6076], ["O", 0.1862, 0.3396, 0.9639], ["O", 0.4397, 0.6924, 0.6687], ["O", 0.9875, 0.6648, 0.7141], ["Hf", 0.7433, 0.0585, 0.8834], ["O", 0.4946, 0.3895, 0.7181], ["O", 0.6726, 0.1918, 0.9172], ["O", 0.3254, 0.1552, 0.9653], ["Hf", 0.4459, 0.2362, 0.6912], ["O", 0.6643, 0.8509, 0.6076], ["Hf", 0.1514, 0.9825, 0.941], ["O", 0.4833, 0.9826, 0.6077], ["O", 0.9756, 0.9882, 0.6088], ["O", 0.1464, 0.3791, 0.7137], ["O", 0.8153, 0.6495, 0.9669], ["O", 0.3399, 0.6879, 0.9646], ["Nb", 0.9018, 0.7171, 0.7405], ["O", 0.9051, 0.0195, 0.8821], ["O", 0.6643, 0.9165, 0.8508], ["O", 0.5552, 0.9199, 0.7163], ["Nb", 0.4245, 0.7326, 0.7055], ["O", 0.7525, 0.7498, 0.6497], ["O", 0.0896, 0.4715, 0.8539], ["Nb", 0.8909, 0.3457, 0.9321], ["O", 0.9276, 0.1657, 0.656], ["O", 0.6562, 0.6644, 0.9212], ["Hf", 0.0432, 0.4943, 0.7061], ["O", 0.0673, 0.2086, 0.8365], ["O", 0.2825, 0.1231, 0.6599], ["Hf", 0.1092, 0.1416, 0.8747], ["O", 0.8452, 0.2145, 0.9644], ["O", 0.1691, 0.8383, 0.6064], ["O", 0.4358, 0.6078, 0.7314], ["O", 0.669, 0.9575, 0.6547], ["O", 0.0429, 0.9034, 0.7535], ["O", 0.3356, 0.753, 0.9117], ["Nb", 0.4702, 0.8418, 0.8443], ["O", 0.6219, 0.9006, 0.9126], ["O", 0.5028, 0.4979, 0.965], ["O", 0.8056, 0.2172, 0.853]]}, "definitions": "The barrier for holes is the channel's valence edge less the insulator's, and that for electrons is the insulator's conduction edge less the channel's. By our own rule, the glass's valence edge passes over one filled level for every 20 anions, which in oxides usually puts it 0.2 to 0.7 eV under the highest, and with nitrogen can put it further. Its conduction edge passes over up to as many empty levels that are spread over fewer than ten atoms.", "run_times": ["r²SCAN and HSE06 on the channel's crystal (8 atoms): 8 s on 16 vCPUs (Intel Xeon).", "melt, quench and vibrations of the glass with PET-MAD, 6 runs (96 atoms): 1,964 to 2,461 s each on 4 vCPUs (AMD EPYC).", "r²SCAN relaxation of the glass in the DFT code, 6 runs (96 atoms): 124 to 821 s each on 16 vCPUs (AMD EPYC).", "levels of the glass in the DFT code, once with HSE06 and twice with dielectric-dependent PBE0, 6 runs (96 atoms): 454 to 756 s each on 16 vCPUs (AMD EPYC, Intel Xeon).", "melt and quench of the insulator on the channel with PET-MAD, 10 runs (276 atoms): 1,197 to 3,746 s each on 16 vCPUs (AMD EPYC, Intel Xeon).", "r²SCAN relaxation of the stack in the DFT code, 10 runs (372 atoms): 274 to 1,148 s each on 16 vCPUs (AMD EPYC, Intel Xeon)."]}